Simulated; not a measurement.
{"formula": "LiPd6Si4", "space_group": "P-6m2", "property": "electric field gradients and quadrupole couplings", "method": {"name": "r²SCAN", "program": "our DFT code", "known_error": "In our tests on 74 crystals, 83 quadrupole couplings of various elements lay typically 10% from the measured ones, and within 25% four times in five, though small ones can be far off."}, "notes": ["The gradients are for atoms at rest. Vzz is the tensor's principal value of largest size. A coupling is the size of eQVzz/h, for the isotope's tabulated quadrupole moment Q (Stone, IAEA, INDC(NDS)-0833, 2021). A site's number counts its element's sites in the structure's order."], "caution": "Some of these results are doubtful; see the notes after them.", "values": {"sites": {"Li": {"Vzz_1e21_V_per_m2": -0.03}, "Pd1": {"Vzz_1e21_V_per_m2": 2.77, "asymmetry": 0.33, "isotope": "105Pd", "quadrupole_coupling_size_MHz": 44.2, "highest_NQR_line_MHz": 13.0}, "Pd2": {"Vzz_1e21_V_per_m2": 3.88, "asymmetry": 0.25, "isotope": "105Pd", "quadrupole_coupling_size_MHz": 62.0, "highest_NQR_line_MHz": 18.4}, "Si1": {"Vzz_1e21_V_per_m2": -0.86, "asymmetry": 0.0}, "Si2": {"Vzz_1e21_V_per_m2": -4.23, "asymmetry": 0.47}}}, "structure": {"cell": {"a": 7.227, "c": 3.597}, "sites": [["Li", "1a", 0, 0, 0], ["Pd", "3j", 0.5355, 0.4645, 0], ["Pd", "3k", 0.1966, 0.8034, 0.5], ["Si", "1c", "1/3", "2/3", 0], ["Si", "3k", 0.8159, 0.1841, 0.5]], "relaxed_in": "r²SCAN", "starting_structure": "a calculated one from the Alexandria database"}, "ground_state": {"method": "r²SCAN", "program": "our DFT code", "energy_above_hull_meV_per_atom": 0, "magnetic_order": "none"}, "notes_on_the_results": {"notes": ["The gradient at Pd1 and Pd2 is what is left of large parts that cancel. In our repeats of gradients over 0.3 × 10²¹ V/m² that passed our other checks, our DFT code's and VASP's sizes differed by over a quarter at 3 of 36 sites of Pd and 12 of 55 of Pt.", "At Pd1, Pd2, Si1 and Si2, a coarser mesh of k-points may change the gradient by up to a quarter, or by 0.04 × 10²¹ V/m² where it is small.", "At Li the asymmetry comes out as 0.00, with Vzz along c, and 7Li's coupling and highest NQR line as 0.032 and 0.016 MHz. Only Vzz is given as a value, and it shows only that the gradient is near zero, since in a metal so small a one may be mostly the k-mesh's noise."]}, "run_times": {"this_property": ["Our DFT code, r²SCAN single point with electric field gradients (11 atoms, 1,458 k-points): 15 s on 16 vCPUs (Intel Xeon).", "Our DFT code, r²SCAN single point with electric field gradients (11 atoms, 686 k-points): 28 s on 4 vCPUs (Intel Xeon).", "Together these used 5.9 vCPU-minutes."]}}